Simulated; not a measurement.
{"formula": "NaCa2Si3O8(OH)", "space_group": "P-1", "property": "point defect", "of": {"defect": "O vacancy", "site": ["O", "2i", 0.0405, 0.9946, 0.1858]}, "method": {"name": "r²SCAN supercell at one k-point, searched from several starting structures in PBEsol, corrected for its size, and set against HSE06's band edges", "program": "VASP 6.6.1, with our DFT code for the band edges and the permittivity, and pydefect 0.10.1 for the correction", "known_error": "Seven anion vacancies' levels were 0.6 eV from measured ones on average; formation energies were 0.5 eV off for Schottky and Frenkel pairs, nearly all in halides, and a like calculation of neutral oxygen vacancies was 0.8 eV off."}, "notes": ["Charges from +2 to 0 were calculated, in a supercell of 96 atoms whose images lie 10.0 Å apart. There, at one mean-value k-point, away from Γ, VASP relaxed seven defect structures with PBEsol, and then, with r²SCAN, the best at each charge that the defect held. A relaxation stops, often at its first step in the second functional, once it is predicted to gain under 4 meV more in the first or 8 meV in the second, and that gain is counted. One that runs out of steps may have up to 50 meV left. The size correction (after Kumagai and Oba) uses a static permittivity of 5.9 to 8.0 by axis. Of three sites it is on the one that is lowest at a charge of +2, by 0.61 and 0.92 eV in PBEsol. Its other charges were started only there, and on another site its levels may differ. Of the nine sites that O has, only three were calculated.", "The remaining notes are on the crystal's structure and ground state.", "The gap in r²SCAN is typically 20 to 30% too narrow, by our tests."], "caution": "Some of these results are doubtful; see the notes after them.", "structure": {"cell": {"a": 7.027, "b": 7.033, "c": 7.971, "alpha": 102.44, "beta": 95.27, "gamma": 90.71}, "sites": [["Na", "2i", 0.1579, 0.2444, 0.4459], ["Ca", "2i", 0.3572, 0.9049, 0.1441], ["Ca", "2i", 0.3588, 0.4159, 0.1528], ["H", "2i", 0.032, 0.1354, 0.1639], ["Si", "2i", 0.1536, 0.5466, 0.784], ["Si", "2i", 0.1637, 0.0989, 0.7797], ["Si", "2i", 0.3552, 0.7645, 0.5486], ["O", "2i", 0.0405, 0.9946, 0.1858], ["O", "2i", 0.0431, 0.3464, 0.1808], ["O", "2i", 0.1137, 0.3085, 0.7346], ["O", "2i", 0.2256, 0.5895, 0.6022], ["O", "2i", 0.2263, 0.9644, 0.5986], ["O", "2i", 0.3224, 0.6038, 0.9388], ["O", "2i", 0.3267, 0.1125, 0.936], ["O", "2i", 0.3746, 0.7132, 0.3458], ["O", "2i", 0.4461, 0.2028, 0.3296]], "relaxed_in": "r²SCAN", "starting_structure": "a measured one from the Crystallography Open Database"}, "values": {"host_band_gap_eV": 6.76, "stable_charges": [2, 0], "further_charges_may_be_stable": true, "transition_levels": [{"charges": "+2/0", "above_valence_band_eV": 2.6, "below_conduction_band_eV": 4.16}], "formation_energy_with_fermi_level_at_valence_band_top_eV": {"+2": -3.26, "0": 1.95}, "formation_energy_with_fermi_level_in_mid_gap_eV": 1.95, "growth_for_these_energies": {"favours_the_defect": "most", "chemical_potentials_from_elements_at_0_K_eV": {"O": -2.4}, "in_equilibrium_with": ["H₂ gas at 1000 K and 1 bar", "solid CaSiO₃ from the Materials Project", "solid Na₂Si₂O₅ from the Materials Project"]}, "opposite_growth": {"chemical_potentials_from_elements_at_0_K_eV": {"O": -1.1}, "in_equilibrium_with": ["O₂ gas at 1000 K and 1 bar"], "adds_to_formation_energy_eV": 1.3}}, "ground_state": {"method": "r²SCAN", "program": "our DFT code", "energy_above_hull_meV_per_atom": 0, "magnetic_order": "none"}, "notes_on_the_results": {"notes": ["Aligned by the mean electrostatic potential, HSE06's valence-band top lies 0.81 eV below r²SCAN's, and its conduction-band bottom 0.28 eV above r²SCAN's, whose gap is 5.66 eV with the supercell's settings. Unless it is said below, a deep level stays put while those edges move, so its depth changes by that edge's shift.", "The level (+2/0) takes more than one electron at once (negative U), and there the charge +1 lies 2.44 eV higher.", "At a charge of +2, one Si atom nearby moves 1.4 Å away from the site, and then has 4 O at 1.59 to 1.77 Å. At a charge of 0, one H atom nearby moves 1.2 Å, into the empty site, and then has 1 Si at 1.48 Å.", "No run was made at a negative charge, since the search stops where PBEsol shows no level of the defect's own for more electrons, so such a state isn't ruled out.", "With the Fermi level at the valence-band top, the formation energy is 1.79 eV at a charge of +1. By these runs that charge is never stable.", "H₂ and O₂ are taken as no richer than at 1000 K and 1 bar, and all else is at 0 K. With the Fermi level less than 1.63 eV above the valence-band top its energy is below zero, so it would form until it had pushed the Fermi level back.", "Only the nearest neighbours are listed, so longer bonds may be left out. HSE06 often makes so wide a gap too narrow, by a few tenths of an eV or, in the widest, by over 2 eV, so levels may lie further from one edge or both than is given, and one just inside the true gap may be missed. The edges' error also passes into the formation energies of charged states, and of those with a shallow or localised carrier."]}, "run_times": {"this_property": ["Our DFT code, r²SCAN single point (32 atoms, 24 k-points): 13 s on 4 vCPUs (Intel Xeon 6975P-C).", "Our DFT code, HSE06 single point with band energies (32 atoms, 18 k-points, bands at 3 k-points): 2.7 min on 16 vCPUs (AMD EPYC).", "Our DFT code, r²SCAN single point with band energies (32 atoms, 48 k-points, bands at 4 k-points): 10 s on 16 vCPUs (AMD EPYC).", "Our DFT code, r²SCAN DFPT Γ-point phonons, permittivity and Born charges with their ground state (32 atoms, 24 k-points, further k-points of its own for the field's response): 69 s on 16 vCPUs (AMD EPYC).", "pydefect, finite-size charge corrections, 8 runs: 2 to 4 s each on 4 vCPUs (AMD EPYC), summing to 23 s.", "Its runs, timed or not, include those on the perfect crystal, and any on an element, but not those behind its hull of competing phases."]}}